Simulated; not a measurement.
{"formula": "Na2ZnGe2Se6", "space_group": "I4/mcm", "property": "relaxed structure and ground state", "method": {"name": "vdW-DF-cx", "program": "VASP 6.6.1", "in_general": "The crystal is relaxed with density functional theory in VASP, a plane-wave PAW code, using vdW-DF-cx, a nonlocal van der Waals functional, with spin. DFT starts from a learned potential's guess (PET-MAD or PET-OMat) where that lies near the starting structure, and from the starting structure too where the guess goes far. A few collinear magnetic orders are tried wherever a moment survives, and the relaxation keeps the starting symmetry unless such an order lowers it. All this is at 0 K, for perfectly ordered crystals, without zero-point energy, spin–orbit coupling or a Hubbard U. VASP gives the energies, forces and stresses, and our own optimiser moves the atoms and the cell, with the stress corrected for the finite cutoff."}, "values": {"volume_Å3_per_atom": 25.38, "density_g_per_cm3": 4.35, "formation_energy_eV_per_atom": -0.598, "band_gap_eV": 1.13, "least_direct_gap_eV": 1.24, "magnetic_order": "none"}, "structure": {"cell": {"a": 7.724, "c": 18.716}, "sites": [["Na", "8f", 0, 0, 0.1109], ["Zn", "4b", 0, 0.5, 0.25], ["Ge", "8g", 0, 0.5, 0.0862], ["Se", "8h", 0.1667, 0.6667, 0], ["Se", "16l", 0.1716, 0.6716, 0.3374]], "relaxed_in": "vdW-DF-cx", "starting_structure": "a measured one from the Crystallography Open Database", "before_relaxation": {"space_group": "I4/mcm", "cell": {"a": 7.757, "c": 18.734}, "sites": [["Na", "8f", 0, 0, 0.1171], ["Zn", "4b", 0, 0.5, 0.25], ["Ge", "8g", 0, 0.5, 0.0853], ["Se", "8h", 0.1623, 0.6623, 0], ["Se", "16l", 0.1683, 0.6683, 0.3386]]}}, "measured": ["Measured at an unlisted temperature: a = 7.757 Å and c = 18.734 Å (Zhou et al., Dalton Transactions, 2016; COD 7038847). The relaxed volume is 0.9% smaller. In the measured cell, the relaxed fractional coordinates put every atom within 0.12 Å of its measured place."], "notes_on_the_results": {"notes": ["Relaxed Na₂ZnGe₂Se₆: space group I4/mcm, 22 atoms in the primitive cell, 25.38 Å³ per atom, 4.35 g/cm³", "Neighbours: Na has 8 Se (4 at 3.02 and 4 at 3.55 Å). Zn has 4 Se at 2.49 Å [ZnSe₄ tetrahedron, angles 98 to 116°]. Ge has 4 Se (2 at 2.36 and 2 at 2.43 Å) [GeSe₄ tetrahedron, angles 97 to 114°]. Se1 has 2 Ge at 2.43 Å (83° apart) and 4 Na at 3.55 Å. Se2 has 1 Ge at 2.36 Å, 1 Zn at 2.49 Å (Ge–Se–Zn 78°) and 2 Na at 3.02 Å. The shortest Zn–Ge distance is 3.07 Å, Ge–Ge 3.23 Å and Na–Ge 3.89 Å.", "Formation energy: −0.598 eV per atom, from bcc Na (space group Im-3m), hcp Zn (space group P6_3/mmc), Ge (space group Fd-3m) and trigonal Se (space group P3_121).", "Magnetism: no moments survive from a start with parallel spins.", "Band gap (vdW-DF-cx): 1.13 eV, indirect, from a point near k = (0.22, 0.22, 0) to the zone-boundary point k = (0, 0, 1). The least direct gap is 1.24 eV, at the zone-boundary point k = (0, 0, 1). Here k is in the reciprocal axes of the conventional cell."]}, "run_times": {"this_calculation": ["VASP, vdW-DF-cx single point, 2 runs (22 atoms): 71 s (36 k-points) and 90 s (9 k-points, spin-polarised, light settings) on 32 vCPUs (AMD EPYC).", "The learned potential PET-OMat, finite-difference Hessian to precondition DFT's relaxation (22 atoms): 12 s on 4 vCPUs (Intel Xeon).", "VASP, vdW-DF-cx relaxation (22 atoms, 9 k-points, 5 steps): 4.2 min on 32 vCPUs (AMD EPYC).", "VASP, vdW-DF-cx single point with band energies (22 atoms, 3×3×3 k-mesh, bands at 57 k-points): 5.0 min on 32 vCPUs (AMD EPYC).", "Together these used 6.4 vCPU-hours."]}}